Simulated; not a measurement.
{"formula": "Mn(H2SO4)2(HSO4)2", "space_group": "P2_1/c", "property": "band gap and magnetic moments under pressure", "method": {"name": "r²SCAN+U+rVV10 (U = 1.7 eV on Mn), from cells of slightly less and more volume with the shape and atoms relaxed, at 0 K", "program": "dft", "known_error": "In our tests of r²SCAN on nine mostly stiff crystals without moments, the gap's dE/d ln V was on average 1.0 eV from the measured one and its dE/dP 7 meV per GPa, though a soft crystal's error per GPa can be many times that, and those tests say nothing of a magnet's slopes."}, "notes": ["Its molecules, chains or layers are only weakly bound to one another, so the modulus, and any slope per GPa, is rough.", "The remaining notes are on the crystal's structure and ground state.", "In our tests on oxides of divalent Mn or Ni, the gap in r²SCAN with a U was mostly too narrow, by up to 1.8 eV.", "r²SCAN+U+rVV10 can choose the wrong magnetic order, or give one to a crystal that really has none."], "caution": "Some of these results are doubtful; see the notes after them.", "values": {"gap_slope_with_pressure_meV_per_GPa": 5.9, "gap_slope_with_log_volume_eV": -0.11, "least_direct_gap_slope_with_log_volume_eV": -0.14, "log_moment_slope_with_log_volume": 0.0, "hydrostatic_bulk_modulus_GPa": 19.3}, "structure": {"cell": {"a": 5.104, "b": 15.274, "c": 7.752, "beta": 104.93}, "sites": [["Mn", "2a", 0, 0, 0], ["H", "4e", 0.1539, 0.2267, 0.7915], ["H", "4e", 0.2745, 0.5254, 0.0875], ["H", "4e", 0.4566, 0.7404, 0.8662], ["S", "4e", 0.1407, 0.6698, 0.2498], ["S", "4e", 0.4173, 0.0858, 0.7497], ["O", "4e", 0.0258, 0.1137, 0.1726], ["O", "4e", 0.0328, 0.2429, 0.3584], ["O", "4e", 0.2855, 0.6302, 0.1335], ["O", "4e", 0.2678, 0.0397, 0.5734], ["O", "4e", 0.3005, 0.0576, 0.8925], ["O", "4e", 0.2947, 0.5661, 0.7144], ["O", "4e", 0.3378, 0.7151, 0.4079], ["O", "4e", 0.36, 0.179, 0.7071]], "relaxed_in": "r²SCAN+U+rVV10 (U = 1.7 eV on Mn)", "starting_structure": "a calculated one from the Materials Project"}, "ground_state": {"method": "r²SCAN+U+rVV10", "program": "dft", "energy_above_hull_meV_per_atom": 0, "band_gap_eV": 5.24, "magnetic_order": "ferromagnetic", "kind_of_order_is_decided_in_this_method": false}, "notes_on_the_results": {"notes": ["With 2% less and more volume (steps of 0.02 in ln V), and the shape and atoms relaxed, in the same magnetic order, the pressure changes by +0.42 and −0.35 GPa, which is a bulk modulus of 19.3 GPa. Each 1% of volume changes a by 0.27%, b by 0.08% and c by 0.64%, and the angles too.", "The r²SCAN+U+rVV10 gap changes by +2 meV when squeezed and by −2 meV when stretched, so dE/d ln V is −0.11 eV and dE/dP is 5.9 meV per GPa.", "The least direct gap changes by +3 meV when squeezed and by −2 meV when stretched, so its dE/d ln V is −0.14 eV and its dE/dP is 7.5 meV per GPa.", "The integral of the spin density's size, which is 0.19 μB per atom, changes by 0.00% when squeezed and by 0.00% when stretched, so d ln m/d ln V is 0.00. The net moment doesn't change.", "A slope of under 1 eV in the volume is within the method's error, so even its sign is unsure.", "The remaining notes are on the crystal's structure and ground state.", "The magnetic order is undecided, since the lowest states are too close to rank with confidence.", "The gap depends on the order: in r²SCAN+U+rVV10 and on the same k-points, another state, with opposed spins and no net moment, has a gap that is 0.24 eV wider."]}, "run_times": {"this_property": ["r²SCAN+U+rVV10 relaxation in a fixed cell, 9 runs (54 atoms, 72 k-points, spin-polarised): from 50 s (2 steps) to 2.5 min (8 steps) on 16 vCPUs, summing to 16 min.", "r²SCAN+U+rVV10 single point with band energies, 3 runs (54 atoms, 72 k-points, spin-polarised): from 50 s to 3.6 min (both of those: bands at 53 k-points) on 16 vCPUs, summing to 5.6 min.", "Together these used 5.8 vCPU-hours."]}}